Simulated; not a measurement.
{"formula": "IrN2", "space_group": "P2_1/c", "property": "phonon spectrum", "method": {"name": "harmonic phonons by finite displacements in r²SCAN", "program": "The DFT code for the forces and phonopy 4.13 for the interpolation, with our own scripts for the force constants and sums", "known_error": "In our tests of r²SCAN on insulators without moments, the highest optical frequency at Γ, without any longitudinal shift, was typically 1.3% from the measured one (91 crystals) and the entropy at 298 K 1.2% (62), with nine in ten within about 6 and 4%, but one soft polar mode was 30% too low."}, "notes": ["The force constants are from frozen waves at 8 distinct wavevectors, on a superlattice that is at least 9 Å across.", "The LO–TO splitting is from Born charges and ε∞ found by perturbation theory with r²SCAN.", "On a superlattice under 10 Å across the displacements may be off by 5% or more, since it has few of the long waves on which they rest.", "The sums over the modes are given whether or not the crystal survives to each temperature, and leave out anharmonicity and thermal expansion.", "An instability between the calculated wavevectors could be missed, as could a weak one to a uniform strain.", "The Debye temperature is that of a Debye spectrum with the same mean frequency, and can lie far from the usual one, which rests on the sound waves.", "The dispersion's lines are in the reciprocal axes of the conventional cell, and run from Γ up to the wave that doubles the primitive cell. A point with * is interpolated, which is least sure for the lowest branches, and can make a real mode imaginary. At ζ = 0 the longitudinal modes have their shift for that direction. On a superlattice under 10 Å across, a low mode with * can be off by half or more, as one was in our test of HfVGe.", "Wavevectors q are in the reciprocal axes of the conventional cell.", "The values leave out spin–orbit coupling."], "caution": "The crystal's structure or ground state is in some doubt; see the notes after the results.", "values": {"has_imaginary_modes": false, "highest_frequency_cm-1": 904, "optical_frequencies_at_gamma_cm-1": [176, 192, 195, 216, 217, 217, 242, 269, 271, 516, 539, 577, 583, 584, 590, 597, 611, 636, 638, 638, 652, 661, 663, 677, 688, 819, 820, 829, 839, 846, 848, 849, 881], "frequencies_at_zone_boundary_cm-1": {"q = (1/2, 0, 0)": [110, 122, 142, 163, 190, 196, 226, 226, 228, 230, 239, 246, 535, 547, 548, 555, 558, 574, 576, 576, 630, 640, 642, 643, 685, 692, 694, 701, 814, 829, 850, 852, 860, 862, 866, 878], "q = (0, 1/2, 0)": [116, 116, 138, 138, 204, 204, 213, 213, 240, 240, 267, 267, 483, 483, 540, 540, 568, 568, 596, 596, 647, 647, 648, 648, 682, 682, 703, 703, 834, 834, 835, 835, 872, 872, 893, 893], "q = (0, 0, 1/2)": [127, 127, 135, 135, 198, 198, 221, 221, 231, 231, 246, 246, 533, 533, 552, 552, 561, 561, 575, 575, 643, 643, 658, 658, 678, 678, 717, 717, 824, 824, 854, 854, 862, 862, 871, 871], "q = (1/2, 0, 1/2)": [149, 149, 164, 164, 185, 185, 211, 211, 232, 232, 278, 278, 522, 522, 523, 523, 550, 550, 581, 581, 609, 609, 654, 654, 695, 695, 744, 744, 817, 817, 865, 865, 877, 877, 885, 885], "q = (1/2, 1/2, 1/2)": [155, 155, 177, 177, 203, 203, 222, 222, 256, 256, 291, 291, 487, 487, 503, 503, 509, 509, 560, 560, 626, 626, 664, 664, 722, 722, 774, 774, 851, 851, 882, 882, 887, 887, 903, 903], "q = (0, 1/2, 1/2)": [163, 163, 181, 181, 193, 193, 208, 208, 236, 236, 259, 259, 505, 505, 518, 518, 548, 548, 551, 551, 648, 648, 656, 656, 706, 706, 744, 744, 859, 859, 862, 862, 865, 865, 899, 899], "q = (1/2, 1/2, 0)": [166, 166, 183, 183, 191, 191, 209, 209, 243, 243, 251, 251, 488, 488, 519, 519, 553, 553, 558, 558, 644, 644, 651, 651, 713, 713, 722, 722, 857, 857, 858, 858, 863, 863, 899, 899]}, "dispersion_cm-1": {"(ζ, 0, 0)": {"ζ = 0": [0, 0, 0, 176, 192, 195, 216, 217, 217, 242, 269, 271, 516, 539, 583, 584, 585, 590, 597, 611, 636, 638, 638, 655, 661, 663, 677, 691, 819, 820, 829, 839, 846, 849, 853, 881], "ζ = 1/4*": [64, 64, 129, 181, 187, 188, 215, 219, 225, 239, 255, 258, 526, 541, 569, 571, 574, 579, 587, 598, 631, 636, 636, 645, 674, 682, 685, 696, 820, 826, 840, 843, 854, 856, 857, 880], "ζ = 1/2": [110, 122, 142, 163, 190, 196, 226, 226, 228, 230, 239, 246, 535, 547, 548, 555, 558, 574, 576, 576, 630, 640, 642, 643, 685, 692, 694, 701, 814, 829, 850, 852, 860, 862, 866, 878]}, "(0, ζ, 0)": {"ζ = 0": [0, 0, 0, 176, 192, 195, 216, 217, 218, 242, 269, 271, 516, 539, 577, 583, 584, 590, 597, 614, 636, 638, 639, 652, 661, 663, 680, 688, 819, 822, 829, 839, 846, 848, 849, 881], "ζ = 1/4*": [55, 69, 129, 162, 198, 199, 203, 226, 229, 238, 268, 269, 495, 512, 560, 563, 583, 587, 598, 614, 634, 636, 637, 645, 670, 673, 691, 694, 826, 828, 834, 844, 858, 860, 864, 890], "ζ = 1/2": [116, 116, 138, 138, 204, 204, 213, 213, 240, 240, 267, 267, 483, 483, 540, 540, 568, 568, 596, 596, 647, 647, 648, 648, 682, 682, 703, 703, 834, 834, 835, 835, 872, 872, 893, 893]}, "(0, 0, ζ)": {"ζ = 0": [0, 0, 0, 176, 192, 195, 216, 217, 217, 242, 269, 271, 516, 539, 577, 583, 584, 590, 597, 611, 636, 638, 638, 654, 661, 663, 677, 694, 820, 820, 829, 839, 846, 849, 852, 881], "ζ = 1/4*": [64, 66, 127, 174, 188, 190, 216, 217, 228, 239, 256, 259, 529, 547, 558, 565, 570, 576, 587, 597, 629, 641, 653, 654, 666, 670, 698, 707, 824, 829, 842, 846, 847, 856, 860, 879], "ζ = 1/2": [127, 127, 135, 135, 198, 198, 221, 221, 231, 231, 246, 246, 533, 533, 552, 552, 561, 561, 575, 575, 643, 643, 658, 658, 678, 678, 717, 717, 824, 824, 854, 854, 862, 862, 871, 871]}}, "density_of_states": {"bin_width_cm-1": 50, "percent_of_modes": [0, 1, 4, 11, 13, 5, 0, 0, 0, 1, 10, 11, 8, 7, 6, 1, 6, 16, 0]}, "mean_frequency_cm-1": 529, "mean_frequency_by_element_cm-1": {"Ir": 218, "N": 685}, "debye_temperature_of_the_mean_frequency_K": 1015, "widest_gap_cm-1": 191, "branch_groups": [{"branches": 12, "range_cm-1": [0, 291], "kinetic_energy_percent": {"Ir": 96}}, {"branches": 16, "range_cm-1": [482, 774], "kinetic_energy_percent": {"N": 97}}, {"branches": 8, "range_cm-1": [811, 904], "kinetic_energy_percent": {"N": 99}}], "zero_point_energy_meV_per_atom": 98.4, "vibrational_free_energy_meV_per_atom": {"50 K": 98, "100 K": 98, "200 K": 93, "298 K": 83, "600 K": 23, "1000 K": -106}, "vibrational_entropy_J_per_K_mol_atoms": {"50 K": 0.4, "100 K": 2.3, "200 K": 7.2, "298 K": 12.2, "600 K": 25.1, "1000 K": 36.7}, "isochoric_heat_capacity_J_per_K_mol_atoms": {"50 K": 1.2, "100 K": 4.6, "200 K": 10.2, "298 K": 14.9, "600 K": 21.4, "1000 K": 23.5}, "isochoric_specific_heat_at_298_K_J_per_g_K": 0.203, "mean_on_site_force_constant_N_per_m": {"Ir": 640, "N": 406}, "rms_displacement_along_one_axis_at_298_K_Å": {"Ir": 0.036, "N": 0.051}, "rms_displacement_along_one_axis_at_0_K_Å": {"Ir": 0.022, "N": 0.044}, "rms_displacement_by_axis_at_298_K_Å": {"Ir": {"a": 0.037, "b": 0.035, "c": 0.036}, "N": {"a": 0.051, "b": 0.05, "c": 0.05}}}, "structure": {"cell": {"a": 4.837, "b": 4.899, "c": 4.877, "beta": 108.02}, "sites": [["Ir", "4e", 0.2327, 0.0004, 0.2203], ["N", "4e", 0.185, 0.0977, 0.7999], ["N", "4e", 0.3249, 0.5869, 0.1585]], "relaxed_in": "r²SCAN", "starting_structure": "a calculated one from the Open Quantum Materials Database"}, "ground_state": {"method": "r²SCAN", "program": "dft", "energy_above_hull_meV_per_atom": 323, "magnetic_order": "none"}, "notes_on_the_results": {"notes": ["The optical frequencies at Γ are without the shift of the longitudinal modes, which takes none above the highest.", "The zone's boundary is listed only where a wave doubles the cell. The softest mode there has 90% of its kinetic energy on Ir and 10% on N, and moves the atoms mostly along c.", "The remaining notes are on the crystal's structure and ground state.", "Learned potentials relaxed some other structures of this formula and put them higher, and DFT didn't calculate them, so one may still be lower.", "At its size, the gap in r²SCAN is typically 20 to 40% too narrow, by our tests, and can be under half the real one."]}, "run_times": {"this_property": ["r²SCAN single point, 82 runs: from 5 s (12 atoms, 576 k-points) to 71 s (24 atoms, 288 k-points) on 16 vCPUs, summing to 43 min.", "r²SCAN DFPT permittivity and Born charges with their ground state (12 atoms, 192 k-points, 960-point k-mesh for the field's response in a reduced basis): 4.7 min on 16 vCPUs (AMD EPYC).", "phonopy, phonon spectrum and thermal properties from given force constants (12 atoms): 4 s on 4 vCPUs (AMD EPYC).", "phonopy, phonon density of states from given force constants (12 atoms): 2 s on 4 vCPUs (AMD EPYC).", "phonopy, phonon dispersion from given force constants (12 atoms): 1 s on 4 vCPUs (AMD EPYC).", "Together these used 13 vCPU-hours."]}}